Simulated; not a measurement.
{"formula": "Ag4HgGe2S7", "space_group": "Cc", "property": "lattice thermal conductivity", "of": {"temperature_K": 600}, "method": {"name": "the phonons' Boltzmann equation with three-phonon, four-phonon and isotope scattering, and wave-like tunnelling between branches, on forces from r²SCAN", "program": "The DFT code, phono3py 4.13 and FourPhonon 1.3, with our own scripts for the force constants", "known_error": "In our tests near 300 K, some in PBEsol, crystals that were too anharmonic for this method or had imaginary modes came out at 0.3 to 4 times the measured value."}, "notes": ["The crystal is taken as perfectly ordered, and any mixing of its elements on one kind of site, as in a solid solution, would usually lower the conductivity, and greatly if their masses differ widely.", "An element's sites are numbered in the order in which the structure lists them.", "Wavevectors q are in the reciprocal axes of the conventional cell.", "The values leave out spin–orbit coupling.", "The remaining notes are on the crystal's structure and ground state.", "r²SCAN puts Cu's and Ag's filled d levels too high, so such a compound's gap is typically 0.6 to 1.1 eV too narrow, and can close."], "caution": "Some of these results are doubtful; see the notes after them.", "values": {"conductivity_W_per_m_K": null}, "structure": {"cell": {"a": 17.621, "b": 6.818, "c": 10.585, "beta": 92.79}, "sites": [["Ag", "4a", 0, 0.1067, 0], ["Ag", "4a", 0.0644, 0.2815, 0.3645], ["Ag", "4a", 0.2144, 0.3136, 0.0716], ["Ag", "4a", 0.2775, 0.1711, 0.4555], ["Hg", "4a", 0.4293, 0.1648, 0.186], ["Ge", "4a", 0.1385, 0.179, 0.7119], ["Ge", "4a", 0.3487, 0.3291, 0.7844], ["S", "4a", 0.0495, 0.3299, 0.8215], ["S", "4a", 0.1074, 0.1254, 0.1683], ["S", "4a", 0.1638, 0.3384, 0.5404], ["S", "4a", 0.2439, 0.1703, 0.8556], ["S", "4a", 0.3147, 0.3594, 0.2522], ["S", "4a", 0.3902, 0.1855, 0.6122], ["S", "4a", 0.4342, 0.2882, 0.9418]], "relaxed_in": "r²SCAN", "starting_structure": "a calculated one from the Materials Project"}, "ground_state": {"method": "r²SCAN", "program": "dft", "energy_above_hull_meV_per_atom": 3, "magnetic_order": "none"}, "notes_on_the_results": {"notes": ["The conductivity isn't settled, since in displacements as large as thermal motion's at 600 K the cubic forces are 32.3% of the harmonic ones, and we trust force constants of the lattice at rest only up to 30%. The fitted force constants give no imaginary phonon.", "Its phonons' widths are on average 36.9% of their frequencies, counting none as over 100%, where we trust this perturbation theory only up to 8%. Without four-phonon scattering, whose calculated rates are unsure once they are so high, the mean width would be 16.5%. The solution itself came to 0.27 W/(m K), as a mean over directions. That and the figures below may be far off, and count as no values. In our tests, crystals that were too anharmonic mostly came out at 0.4 to 0.9 times their measured conductivities, but CuI at 4 times. The force constants were fitted to the forces in 142 randomly displaced supercells, with Born charges found by perturbation theory with r²SCAN.", "By direction, the solution came to 0.29 W/(m K) along a, 0.25 along b and 0.26 along c.", "The heat capacity is 1.79 MJ/(m³ K). In displacements as large as classical thermal motion's, the cubic forces are 32% of the harmonic ones. The strongest bonds set that figure, which says little of a loosely held atom. Over all the modes, most of which carry little heat, the phonons' widths are on average 36.9% of their frequencies, and would be 16.5% without four-phonon scattering. Four-phonon collisions make 49% of the scattering of those that carry the heat.", "Half of the heat is carried by phonons below 31 cm⁻¹, and nine tenths below 348, in a spectrum that reaches 422 and whose widest gap runs from 276 to 301. Half is carried by free paths of over 0.20 nm, in modes that hold 1.3% of the heat capacity. Half is carried by phonons that are faster than 0.68 km/s, and half by those that live longer than 0.37 ps. These medians follow whichever modes still carry the heat, so more scattering can raise them.", "By frequency, in steps of 50 cm⁻¹ from zero, the shares of the heat are 58, 10, 10, 3, 4, 1, 5 and 6%, with 3% above 400. By branch, counted from the lowest at each wavevector, the first 6 carry 21, 22, 2, 2, 1 and 1%, and the other 78 together 52%.", "These are the 8 modes with the largest shares of the heat on this mesh of 210 wavevectors, each with its number of equivalent wavevectors, its frequency, speed and lifetime, and their joint share: branch 1 at q = (1/3, 0, 0), ×2, 9 cm⁻¹, 1.4 km/s, 4.5 ps, 7.1%; branch 2 at q = (1/3, 0, 0), ×2, 11 cm⁻¹, 1.6 km/s, 2.3 ps, 4.9%; branch 1 at q = (0, 0, 1/5), ×2, 10 cm⁻¹, 1.5 km/s, 1.7 ps, 3.1%; branch 1 at q = (1/3, 0, −1/5), ×2, 13 cm⁻¹, 1.3 km/s, 2.1 ps, 2.7%; branch 2 at q = (1/3, 0, 1/5), ×2, 14 cm⁻¹, 1.3 km/s, 2.1 ps, 2.5%; branch 2 at q = (0, 0, 1/5), ×2, 12 cm⁻¹, 1.9 km/s, 0.75 ps, 2.3%; branch 2 at q = (0, 1/7, 1/5), ×4, 14 cm⁻¹, 1.4 km/s, 0.77 ps, 2.2%; branch 2 at q = (1/3, 1/7, −1/5), ×4, 18 cm⁻¹, 1.3 km/s, 0.81 ps, 1.8%. The modes nearest Γ also stand for the longer waves that the mesh misses, so their shares, and those of the lowest frequencies, depend on the mesh. The four-phonon rates are sampled at random, so the lifetime and share of a mode that is scattered mostly that way can be far off.", "It would be 9% higher without four-phonon scattering, the same with one isotope of each element, and the same by relaxation times. Tunnelling between modes gives 95% of it, or 0.25 W/(m K), which is left out of the shares of the heat above. In grains of 100 nm, whose walls scatter every phonon, it is 0.27 W/(m K), or 100% as much. That includes 0.25 W/(m K) of tunnelling, which was calculated again with the walls' scattering added to the modes' widths. Of the heat in those grains, tunnelling aside, half is carried below 33 cm⁻¹ and nine tenths below 348, and the lowest three branches carry 44%. With tunnelling, the conductivity within such a grain is 0.29 W/(m K) along a, 0.25 along b and 0.26 along c. Tunnelling isn't calculated again for the mean values without four-phonon scattering and with one isotope of each element, but is held at 0.25 W/(m K).", "By the fitted force constants, the lowest optical mode at Γ is 23 cm⁻¹, with 57% of its kinetic energy on Ag (19% on Ag2 and 16% on Ag1), 29% on Hg and 13% on S; and the lowest mode of the waves that double the cell, at the zone-boundary point q = (1, 0, 0), is 18 cm⁻¹, with 58% of its kinetic energy on Hg and 32% on Ag (19% on Ag2). Under 40 cm⁻¹ the fit can be off by tens of cm⁻¹, and can hide a weak instability. A mode can be low because its atoms are heavy, so these shares needn't show which atom is held most loosely.", "At 600 K its phonons are strongly damped. Heat then also shifts their frequencies, which is left out, and can change the value by a third or more.", "A separate calculation of its harmonic spectrum, by frozen waves, found no imaginary mode at its own wavevectors."]}, "run_times": {"this_property": ["Drawing of randomly displaced supercells: 3 s on 4 vCPUs (AMD EPYC).", "r²SCAN single point, 146 runs: from 14 s (84 atoms, 4 k-points) to 87 s (140 atoms, 4 k-points) on 16 vCPUs, summing to 82 min.", "r²SCAN DFPT permittivity and Born charges with their ground state (28 atoms, 45 k-points, 144-point k-mesh for the density and further k-points of its own for the field's response): 8.1 min on 16 vCPUs (AMD EPYC).", "phono3py and FourPhonon, phonon Boltzmann transport with three-phonon scattering and randomly sampled four-phonon processes, after a fit of force constants to given forces (28 atoms, 210 three-phonon q-points): 19 min on 32 vCPUs (AMD EPYC).", "Together these used 34 vCPU-hours."]}}